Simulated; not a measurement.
{"series": "The I3 (T2) stacking fault on (0 0 0 1) in hcp crystals", "what_changes": "the crystal", "about": "These values are gathered from the members' own records, and the series may have further members that aren't given here. A pair of members is compared in the methods that have both. The methods disagree on it if two put it in opposite orders, each by more than any stated margin, and it's otherwise too close to tell if one is within that margin. Signs are counted likewise. A percentage is null where the mean size is within the margin. Agreement between methods doesn't show that they're right.", "quantities": [{"quantity": "the fault's energy, in mJ/m²", "methods_and_checks": [{"for": ["Be", "Mg", "Sc", "Ti", "Zn", "Y", "Zr", "Ru", "Cd", "Hf", "Re", "Os"], "about": "r²SCAN relaxed a member in the DFT code, with plane waves and PAW, and any other functional is a single point on that structure, scaled to its own volume but for HSE06 and TASK. Against measured intrinsic faults in eight fcc metals, three of them from compilations, the median error was 7% (11 mJ/m²) in r²SCAN, 9% in PBEsol and 21% in RPBE. Other stackings weren't checked, nor any hcp metal but Co."}, {"for": ["Co"], "about": "Against measured intrinsic faults in eight fcc metals, three of them from compilations, the median error was 7% (11 mJ/m²) in r²SCAN, 9% in PBEsol and 21% in RPBE. Other stackings weren't checked, nor any hcp metal but Co."}], "members": [{"member": "Be", "r2SCAN": 478.0, "PBEsol": 455.0, "RPBE": 456.0, "LDA": 458.0}, {"member": "Mg", "r2SCAN": 56.4, "PBEsol": 41.2, "RPBE": 38.3, "LDA": 42.5}, {"member": "Sc", "r2SCAN": 183.0, "PBEsol": 158.0, "RPBE": 158.0, "LDA": 135.0}, {"member": "Ti", "r2SCAN": 383.0, "PBEsol": 384.0, "RPBE": 335.0, "LDA": 415.0}, {"member": "Co"}, {"member": "Zn", "r2SCAN": 104.0, "PBEsol": 109.0, "RPBE": 76.9, "LDA": 112.0}, {"member": "Y", "r2SCAN": 132.0, "PBEsol": 41.3, "RPBE": 96.0, "LDA": -8.8}, {"member": "Zr", "r2SCAN": 376.0, "PBEsol": 334.0, "RPBE": 323.0, "LDA": 325.0}, {"member": "Ru", "r2SCAN": 822.0, "PBEsol": 807.0, "RPBE": 720.0, "LDA": 835.0}, {"member": "Cd", "r2SCAN": 51.3, "PBEsol": 58.6, "RPBE": 27.8, "LDA": 61.8}, {"member": "Hf", "r2SCAN": 402.0, "PBEsol": 397.0, "RPBE": 341.0, "LDA": 430.0}, {"member": "Re", "r2SCAN": 30.7, "PBEsol": 53.9, "RPBE": 47.6, "LDA": 61.7}, {"member": "Os", "r2SCAN": 996.0, "PBEsol": 954.0, "RPBE": 879.0, "LDA": 974.0}]}]}